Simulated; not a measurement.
{"formula": "ZrSnO4", "space_group": "I-4m2", "property": "a calculation that gave no result", "of": {"calculation": "a search for hops corrected by DFT", "settings": {"ion": "O", "by": "interstitial", "charge": 0, "directions": 3}}, "method": {"name": "a search for hops corrected by DFT, for the crystal as relaxed in r²SCAN", "program": "UPET 0.3.1, and the DFT code"}, "notes": ["The remaining notes are on the crystal's structure and ground state.", "The gap in r²SCAN is typically 20 to 30% too narrow, by our tests."], "caution": "The crystal's structure or ground state is in some doubt; see the notes after the results.", "structure": {"cell": {"a": 3.969, "c": 10.718}, "sites": [["Zr", "2a", 0, 0, 0], ["Sn", "2c", 0, 0.5, 0.25], ["O", "4e", 0, 0, 0.2027], ["O", "4f", 0, 0.5, 0.0541]], "relaxed_in": "r²SCAN", "starting_structure": "a calculated one from the Alexandria database"}, "ground_state": {"method": "r²SCAN", "program": "dft", "energy_above_hull_meV_per_atom": 86, "magnetic_order": "none"}, "notes_on_the_results": {"notes": ["No barrier is given for interstitial O in a neutral cell in all three directions, since one candidate hop's saddle wasn't reached or wasn't sought, and the learned potential's rough energy halfway along it, 0.20 eV in this supercell, leaves open that this hop gives a lower path, once 0.05 eV is allowed for that energy's error. The search ran in the learned potential PET-MAD, in a supercell of 54 atoms that repeats every 10.0 Å, with the crystal's lattice held. The supercell is neutral, but its interstitial may pass charge to the crystal's bands, and a real one may be charged. As the potential relaxes it, without DFT, the interstitial can rest in several forms. Form A is a pair of O atoms 1.51 Å apart that share one O2 site. Form B, which is as low, is at (0.19, 0.50, 0.04), with 2 Zr at 2.20 Å and 1 O at 1.51 Å. Form C, which is 0.40 eV higher, is at (0.31, 0.00, 0.16), with 1 Zr at 2.09 Å and 1 O at 1.48 Å. In r²SCAN, with the potential's correction for the cell's size, form A is the lowest, and form B is as low. Energies are counted from the interstitial's lowest form, and the potential's values, with the same correction for the cell's size, are in brackets. Those values, all of the potential's other figures below and the lengths of the hops come from structures that the potential relaxed and DFT didn't. The interstitial's hops calculated in r²SCAN are one from form A to form C, in which 2 atoms move together, by 2.43 and 0.76 Å, with its saddle at 1.41 eV (1.66); one from form C to form C, of 2.22 Å along ⟨111⟩, at 1.67 eV (1.89). For the lowest interstitial, the form that is as low and the saddle at 1.67 eV, DFT's energy is that of a structure which the potential relaxed and DFT didn't. The potential's own energies, on structures that it relaxed and DFT didn't, give 1.89 eV. Taken as they stand, DFT's give a path in all three directions at 1.67 eV, which includes −0.04 eV for the cell's size, from structures that the potential relaxed and DFT didn't. That figure is at best an upper limit, and doesn't count as a value. The path also needs 2 other kinds of hop, with lower saddles, which only the potential calculated. For such a defect a potential can be much farther from DFT than for a simple ion in a salt. In the supercell the potential has 1.52 eV for the saddle that limits its own easiest path, and on the same structures, with no atom moved, a second potential, PET-OMat, has 1.08 eV.", "The remaining notes are on the crystal's structure and ground state.", "Another structure of this formula, one from Alexandria in space group Cmmm, lies 44 meV per atom below the crystal."]}, "run_times": {"this_calculation": ["The learned potential PET-MAD, relaxations and nudged elastic bands for an interstitial's hops, then single points of the smaller cell in PET-OMat (55 atoms, at least 14 paths, minima and saddles relaxed again with 325 atoms): 1.8 h on 16 vCPUs (Intel Xeon).", "The learned potential PET-MAD, finite-difference Hessian to precondition DFT's steps, 4 runs (55 atoms): 48 to 64 s each on 4 vCPUs (AMD EPYC), summing to 3.9 min.", "r²SCAN single point, 5 runs (55 atoms, 1 k-point, spin-polarised): 12 to 49 s each on 4 vCPUs, summing to 3.0 min.", "Together these used 29 vCPU-hours."]}}